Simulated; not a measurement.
{"formula": "Li3CmI6", "space_group": "C2", "property": "band gap", "method": {"name": "HSE06, without phonons or spin–orbit coupling, but for the values that name the coupling", "program": "dft", "known_error": "We have no test on such magnets, and in our tests on four magnetic dioxides of actinides HSE06 missed the measured gap by 0.3 eV on average."}, "notes": ["The least direct gap is taken within one spin.", "That is with the moments along c, and is only an estimate, since a magnet's band edges may be other states in the two methods.", "Coordinates of k are in the reciprocal axes of the conventional cell.", "The remaining notes are on the crystal's structure and ground state.", "Nearly all the compounds of Cm from which the hull is built are copies of like elements' compounds, so a missing competing phase is likelier than usual.", "r²SCAN+rVV10 can choose the wrong magnetic order, or give one to a crystal that really has none."], "caution": "The crystal's structure or ground state is in some doubt; see the notes after the results.", "values": {"band_gap_eV": 3.88, "gap_type": "indirect", "valence_top_at": "Γ", "conduction_bottom_at": "zone-boundary point k = (0, 1, 0)", "least_direct_gap_eV": 4.02, "least_direct_gap_at": "zone-boundary point k = (0, 1, 0)", "band_gap_with_spin_orbit_eV": 3.36}, "structure": {"cell": {"a": 7.424, "b": 12.885, "c": 7.408, "beta": 109.48}, "sites": [["Li", "2a", 0, 0, 0], ["Li", "2a", 0, 0.3424, 0], ["Li", "2b", 0, 0.8306, 0.5], ["Cm", "2a", 0, 0.6732, 0], ["I", "4c", 0.2469, 0.8439, 0.2557], ["I", "4c", 0.2416, 0.1777, 0.2492], ["I", "4c", 0.2545, 0.5023, 0.2452]], "relaxed_in": "r²SCAN+rVV10", "starting_structure": "a guess, made by putting other elements into another crystal's structure, with its cell estimated from like compounds, by learned potentials and a fit to DFT's volumes"}, "ground_state": {"method": "r²SCAN+rVV10", "program": "dft", "energy_above_hull_meV_per_atom": 7, "band_gap_eV": 2.66, "band_gap_with_spin_orbit_eV": 2.13, "magnetic_order": "ferromagnetic", "kind_of_order_is_decided_in_this_method": false}, "notes_on_the_results": {"notes": ["Both edges belong to the majority spin.", "The gap with spin–orbit coupling is HSE06's, less the 0.52 eV that the coupling takes from the gap in r²SCAN+rVV10 on this structure.", "The remaining notes are on the crystal's structure and ground state.", "The magnetic order is undecided, since the lowest states are too close to rank with confidence. The spins lie 7.4 Å or more apart and hardly couple, so they would be paramagnetic at all but the lowest temperatures.", "The gap depends on the order: in r²SCAN+rVV10 and on the same k-points, another state, with opposed spins and no net moment, has a gap that is 0.09 eV wider."]}, "run_times": {"this_property": ["HSE06 single point with band energies (10 atoms, 3×3×3 k-mesh, bands at 8 k-points, spin-polarised): 6.0 min on 16 vCPUs (Intel Xeon)."]}}